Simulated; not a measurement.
{"formula": "YSc3Mg4", "space_group": "P4/mmm", "property": "a calculation that gave no result", "of": {"calculation": "the spins' linear response", "settings": {"transition": "Curie", "functional": "r2SCAN"}}, "method": {"name": "the spins' linear response, for the crystal as relaxed in r²SCAN", "program": "dft"}, "caution": "The crystal's structure or ground state is in some doubt; see the notes after the results.", "structure": {"cell": {"a": 5.148, "c": 7.361}, "sites": [["Y", "1a", 0, 0, 0], ["Sc", "1b", 0, 0, 0.5], ["Sc", "1c", 0.5, 0.5, 0], ["Sc", "1d", 0.5, 0.5, 0.5], ["Mg", "4i", 0, 0.5, 0.2609]], "relaxed_in": "r²SCAN", "starting_structure": "a calculated one from the Alexandria database"}, "ground_state": {"method": "r²SCAN", "program": "dft", "energy_above_hull_meV_per_atom": 12, "magnetic_order": "ferrimagnetic", "kind_of_order_is_decided_in_this_method": false}, "notes_on_the_results": {"notes": ["The calculation in r²SCAN gave no ordering temperature. The response couldn't be completed, as happens where a moment dies on the finer mesh or the state is unstable, so there are no values.", "The remaining notes are on the crystal's structure and ground state.", "The magnetic order is undecided, since the lowest states are too close to rank with confidence. DFT often gives a metal weak moments that the real one lacks, so this one's may not be real."]}, "run_times": {"this_calculation": ["r²SCAN single point (8 atoms, 72 k-points, spin-polarised, light settings): 17 s on 4 vCPUs (AMD EPYC).", "r²SCAN single point with exchange couplings, stopped by an error (8 atoms, 500 k-points, spin-polarised): 2.3 min on 16 vCPUs (AMD EPYC).", "Together these used 37 vCPU-minutes."]}}